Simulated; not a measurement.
{"material": "amorphous Ni₅₆W₄₄", "family": "amorphous metals", "design": {"base": "Ni", "second": "W", "second_percent": 44, "third": null, "third_percent": 0, "fourth": null, "fourth_percent": 0}, "nominal_atomic_percent": {"Ni": 56.0, "W": 44.0}, "method": "One cell of this glass, which learned potentials quenched from the melt and DFT then relaxed. One cell's values scatter about the glass's. So fast a quench leaves more disorder than a real glass has, and the composition may really crystallise or unmix. VASP then calculated the cells in r²SCAN at one k-point, without spin. A cell counts as relaxed if no force is over 0.15 eV/Å. For the moduli, our DFT code relaxed the atoms of this cell further, to a tolerance of 0.01 eV/Å, in r²SCAN at one k-point, at VASP's volume and with spin treated as in VASP. No atom moved by more than 0.03 Å. Our DFT code then relaxed the atoms again under each of six strains, at ±1%. A cell gives no moduli if an atom then moves by over 0.15 Å. One k-point is coarse for a metal, so a finer mesh could move the moduli either way. The moduli are Voigt's averages, an upper bound. Neighbours are counted within the mean of their solid-angle shells, and their means are over the atoms. The mean bond length averages each kind of bond's median. The formation energy is from the elements' crystals and molecules, whose runs had their own cutoff and k-meshes, with no correction.", "check_against_measurements": {"summary": "Against measurements on amorphous metals, this method's mean error, and its root-mean-square error in a change, were: density 3% high and 9% (31 cases); Young's modulus 9% low and 17% (58 cases, and 2 with no value). Over amorphous materials of all sorts, they were 1% high and 2% for 50 bond lengths, and 1% high and 13% for 53 coordination numbers. No formation energy or thermal conductivity was compared. Magnetisations were compared almost only for alloys rich in Fe, Co and Ni. The spins start parallel, so a dilute alloy can keep a moment here and really be no ferromagnet, as Co₄₅Y₅₅ did, with 0.12 T. Moduli for which DFT relaxed the atoms under strain, as here, weren't compared with measurements. In those that were, a learned potential proposed how the atoms shift, which relaxes them less fully, and so gives stiffer values. So this record's method is probably further below measured moduli, on average, than that comparison shows.", "properties": {"density": {"bar": "missed, with an error in a change of 9%, against a bar of 5.5% and 80% for predicting no change", "least_change_taken_as_resolved": "10%"}, "Young's modulus": {"bar": "unchecked", "least_change_taken_as_resolved": "22%"}}}, "atoms_in_the_cell": {"Ni": 56, "W": 44}, "density_g_per_cm3": 14.596, "youngs_modulus_gpa": 130.861, "mean_coordination": 12.18, "mean_bond_length_angstrom": 2.64, "formation_energy_ev_per_atom": 0.187, "bulk_modulus_gpa": 265.142, "shear_modulus_gpa": 46.151, "failures": [], "structure_from_the_learned_potential": {"cubic_cell_side_angstrom": 10.904, "positions_angstrom": {"Ni": [[0.029, 5.081, 2.831], [6.144, 5.022, 5.182], [2.095, 6.19, 9.723], [2.522, 9.823, 5.851], [4.042, 6.549, 5.539], [5.727, 0.278, 4.735], [8.057, 7.929, 8.224], [10.265, 7.421, 2.142], [9.242, 7.327, 10.696], [0.8, 0.077, 4.31], [5.698, 7.08, 1.594], [8.328, 5.48, 3.769], [7.324, 3.056, 0.495], [3.384, 8.441, 9.896], [3.466, 8.339, 1.57], [0.503, 2.983, 1.8], [9.5, 10.353, 5.246], [10.206, 8.863, 9.089], [9.9, 9.955, 2.871], [4.71, 8.917, 5.233], [0.719, 1.846, 8.206], [0.28, 5.616, 6.706], [4.714, 6.624, 9.115], [3.651, 8.225, 7.435], [10.388, 1.656, 6.079], [6.881, 0.395, 8.336], [6.562, 0.869, 10.874], [1.819, 1.146, 6.259], [1.99, 4.099, 0.269], [6.865, 7.421, 10.351], [1.398, 8.011, 8.305], [1.176, 4.143, 8.856], [3.659, 4.374, 9.52], [3.864, 1.427, 5.453], [4.643, 0.472, 1.464], [1.693, 7.481, 6.066], [1.238, 9.165, 2.268], [1.382, 3.51, 6.453], [5.664, 2.066, 7.154], [4.042, 6.206, 3.164], [7.538, 3.685, 6.551], [8.831, 4.739, 10.41], [10.106, 9.41, 0.623], [4.338, 2.201, 3.295], [7.906, 3.219, 4.21], [5.289, 2.654, 9.47], [8.79, 10.084, 7.559], [2.633, 1.748, 1.811], [7.758, 10.643, 3.587], [2.569, 10.328, 0.408], [5.824, 9.044, 8.653], [5.905, 2.649, 4.919], [9.289, 1.2, 8.439], [10.452, 6.498, 4.591], [1.765, 6.645, 2.178], [0.372, 8.731, 4.524]], "W": [[8.405, 6.115, 6.177], [8.685, 8.144, 4.095], [8.923, 0.846, 0.938], [5.581, 9.483, 2.93], [8.025, 9.803, 9.989], [0.602, 0.54, 1.636], [4.481, 0.372, 9.659], [7.553, 5.562, 8.545], [3.154, 10.779, 3.449], [10.318, 2.699, 10.365], [8.003, 6.096, 1.496], [2.258, 1.873, 10.261], [5.404, 9.246, 0.235], [10.076, 8.013, 6.642], [6.017, 5.01, 10.608], [5.936, 7.187, 6.891], [4.725, 10.58, 7.041], [4.593, 3.048, 0.856], [2.76, 5.533, 7.429], [5.296, 4.542, 7.585], [9.848, 3.652, 7.724], [6.018, 4.406, 2.645], [9.666, 1.504, 3.581], [3.721, 5.97, 0.672], [1.798, 5.429, 4.627], [2.754, 8.171, 3.964], [0.331, 10.311, 7.038], [7.155, 9.341, 5.944], [1.116, 8.099, 10.904], [10.383, 6.326, 8.845], [10.083, 3.988, 5.007], [0.085, 5.491, 0.433], [7.853, 8.861, 1.635], [1.414, 2.471, 4.148], [3.231, 2.427, 7.842], [7.862, 1.228, 6.015], [6.685, 1.666, 2.548], [2.395, 10.415, 8.539], [6.305, 7.136, 4.041], [9.023, 3.644, 2.059], [7.578, 2.812, 8.909], [0.168, 0.108, 9.93], [2.788, 4.162, 2.563], [3.82, 3.925, 5.203]]}}, "structure_relaxed_by_dft": {"cubic_cell_side_angstrom": 10.898, "positions_angstrom": {"Ni": [[10.625, 5.267, 2.786], [6.194, 5.011, 5.205], [2.055, 6.189, 9.814], [2.532, 9.81, 5.856], [3.992, 6.53, 5.516], [5.748, 0.237, 4.805], [8.041, 7.934, 8.189], [10.291, 7.536, 2.068], [9.239, 7.373, 10.699], [0.819, 0.088, 4.324], [5.726, 7.078, 1.568], [8.284, 5.414, 3.819], [7.249, 3.054, 0.508], [3.368, 8.436, 9.872], [3.45, 8.326, 1.517], [0.579, 3.173, 1.975], [9.504, 10.356, 5.234], [10.204, 8.843, 9.075], [9.875, 9.99, 2.845], [4.696, 8.86, 5.243], [0.726, 1.886, 8.23], [0.342, 5.632, 6.73], [4.73, 6.649, 9.127], [3.635, 8.184, 7.431], [10.386, 1.667, 6.108], [6.863, 0.361, 8.312], [6.523, 0.884, 10.871], [1.825, 1.135, 6.294], [2.001, 4.163, 0.342], [6.881, 7.407, 10.323], [1.356, 7.926, 8.27], [1.189, 4.159, 8.888], [3.64, 4.393, 9.518], [3.856, 1.429, 5.467], [4.642, 0.465, 1.453], [1.681, 7.473, 5.998], [1.219, 9.241, 2.201], [1.446, 3.531, 6.47], [5.655, 2.036, 7.124], [4.059, 6.29, 3.128], [7.528, 3.644, 6.565], [8.735, 4.692, 10.383], [10.068, 9.472, 0.618], [4.388, 2.098, 3.31], [7.976, 3.168, 4.236], [5.254, 2.657, 9.459], [8.815, 10.087, 7.576], [2.637, 1.729, 1.86], [7.736, 10.584, 3.613], [2.547, 10.344, 0.42], [5.809, 9.021, 8.632], [5.948, 2.614, 4.903], [9.295, 1.225, 8.451], [10.505, 6.546, 4.627], [1.749, 6.533, 2.054], [0.375, 8.761, 4.469]], "W": [[8.471, 6.055, 6.187], [8.686, 8.119, 4.06], [8.865, 0.868, 0.8], [5.554, 9.453, 2.919], [8.038, 9.809, 9.972], [0.507, 0.703, 1.609], [4.457, 0.382, 9.666], [7.504, 5.555, 8.489], [3.173, 10.724, 3.467], [10.44, 2.756, 10.432], [8.047, 6.085, 1.528], [2.249, 1.892, 10.296], [5.417, 9.262, 0.221], [10.043, 8.028, 6.618], [6.034, 5.004, 10.583], [5.898, 7.16, 6.869], [4.702, 10.55, 7.051], [4.595, 3.026, 0.857], [2.754, 5.568, 7.45], [5.238, 4.55, 7.583], [9.846, 3.684, 7.746], [6.028, 4.367, 2.703], [9.703, 1.499, 3.575], [3.792, 5.911, 0.672], [1.78, 5.385, 4.512], [2.705, 8.158, 3.897], [0.336, 10.298, 7.022], [7.197, 9.236, 5.975], [1.103, 8.173, 10.842], [10.253, 6.269, 8.814], [10.175, 4.025, 5.002], [10.88, 5.459, 0.403], [7.834, 8.815, 1.658], [1.412, 2.454, 4.209], [3.216, 2.409, 7.874], [7.883, 1.193, 6.03], [6.73, 1.63, 2.547], [2.378, 10.374, 8.56], [6.296, 7.129, 4.024], [9.024, 3.557, 2.007], [7.563, 2.788, 8.921], [0.174, 0.116, 9.896], [2.972, 4.113, 2.606], [3.894, 3.93, 5.194]]}}, "run_times": ["tight r²SCAN relaxation in our DFT code, 6 runs (100 atoms): 36 to 77 s each on 16 vCPUs (AMD EPYC, Intel Xeon).", "r²SCAN relaxations in our DFT code at a strain of each sign, 21 runs (100 atoms): 46 to 179 s each on 16 vCPUs (AMD EPYC, Intel Xeon)."]}